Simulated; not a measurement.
{"step": "C• + H₂ → C–H + H", "site": "a dangling bond on C, backed by three Si", "place": "0.8 Å into the 4H-SiC from interface 2, the C face, (000-1), of 4H-SiC under SiO₂", "stack": "SiO₂ on the polar faces of 4H-SiC (model 4)", "series": ["the step X• + H₂ → X–H + H (X is the site's own atom), at the dangling bonds in a stack of SiO₂ on the polar faces of 4H-SiC (model 4)"], "model": "The clean cell has 280 atoms and is 11.1 × 11.1 Å in the plane. It repeats 15 Å of 4H-SiC and 11 Å of amorphous SiO₂, with no vacuum. In the plane the 4H-SiC has r²SCAN's lattice constant (a = 3.078 Å). The film is one small, fully bonded network of about 2.3 g/cm³, which stands in for the glass. Interface 1 has 11 Si–O bonds to the film, with one C adatom on a hollow between three Si (the H3 site) and one C atom on a Si site of the top plane. Interface 2 has six C–Si and three C–O bonds to the film. The cell is one of 48 networks that were annealed by switching bonds under a model of springs, with eight H atoms on chosen sorts of site. The learned potential PET-MAD relaxed the lowest, and r²SCAN chose among eight for a low energy, a clean gap, a small field in the channel and a usual density. The cell was aged until 47 anneals and pushes with PET-MAD proposed nothing that r²SCAN put 0.01 eV lower. r²SCAN then relaxed its atoms and its period. A real interface has many local structures, and this is only one.", "method": "Plane-wave PAW DFT in our DFT code, with waves that fade out about a cutoff of 510 eV and end at 561, the one k-point (¼, ¼, ¼) and 0.01 eV of Gaussian smearing. A model of springs sketched routes for this step, with its possible partners and the sides from which they meet. A learned potential followed those, and proposed 3 routes. The meta-GGA r²SCAN took a single point at each one's top, and relaxed the ends of each, with all atoms free in a fixed lattice. It ran a climbing-image nudged elastic band of five inner images on 2 of them, and the one with about the lowest top is given, with a preference for the named bonds and for low ends. The screened hybrid HSE06 then relaxed that route's ends and band again. The values in the double range-separated hybrid HISS and the long-range corrected hybrid LC-ωPBE are single points on HSE06's structures. The values in r²SCAN+rVV10 and the GGA RPBE are single points on r²SCAN's structures. The periodic images of each stage's fitted dipole are removed by this study's own model of layered dielectrics. Every functional's start, top and end were solved with a search for lower electronic states. This is one step at one site of one model, and another mechanism can be lower. The energies have no vibrations, tunnelling or temperature.", "known_errors": "Against 10 measured activation energies of H₂'s reaction with dangling bonds and of the H's loss, with zero-point terms, HSE06 was 0.35 eV off on average (16% of their size). That missed our marks, but beat predicting no change between like cases. The others' mean misses were: HISS 0.36 eV (17%), r²SCAN 0.39 eV (18%). At the Si and Ge of a channel, its barriers counted from H₂ in the gas were on average 0.33 eV too low (21%), and its energies to free an H atom 0.48 eV too high (18%). Some of the measured barriers count from H₂ dissolved in the oxide, which could move that first error by 0.1 eV (6%) either way. Those are all in Si, SiGe, SiC or SiO₂, and no other material's, passivant's or step's energy was checked. In 162 cases drawn at random, a wider search from another seed found a top over 0.1 eV lower in r²SCAN for 11, by up to 1.05 eV (65% of its barrier). In 124 cases, VASP's r²SCAN barrier on the same structures differed by 0.01 eV on average (0.9%). A site alone was relaxed once from the clean stack's structure, with no search for lower forms. ", "notes": ["In r²SCAN another route's start, with the reactants placed otherwise, lies 0.62 eV under this one's, so the barrier from there is that much higher.", "In r²SCAN another route's end, with the products placed otherwise, lies 0.21 eV under this one's, so the barrier from there is that much higher."], "conventions": "The reaction energy is the end's less the start's. Each is this route's own local minimum, with the reactants or the products side by side, and their lowest form can lie well under it. Atoms keep their numbers in the clean stack, but for added ones and the site's own H, which follow those, and z runs across the layers. Each near atom is given in one periodic image, so a bond may cross the cell's edge. An IAO charge is an atom's charge in our DFT code's intrinsic atomic orbitals.", "bonds_in_HSE06": {"broken": ["H281–H282"], "formed": ["C13–H281"]}, "barrier_eV": {"HSE06": 0.12, "HISS": 0.22, "LC-ωPBE": 0.22, "r²SCAN": 0.11, "r²SCAN+rVV10": 0.11, "RPBE": 0.05}, "reverse_barrier_eV": {"HSE06": 0.49, "HISS": 0.54, "LC-ωPBE": 0.62, "r²SCAN": 0.44, "r²SCAN+rVV10": 0.45, "RPBE": 0.41}, "reaction_energy_eV": {"HSE06": -0.37, "HISS": -0.32, "LC-ωPBE": -0.4, "r²SCAN": -0.33, "r²SCAN+rVV10": -0.34, "RPBE": -0.35}, "eV over the neutral dangling bond alone and H₂ in the gas": {"start": {"HSE06": 0.91, "HISS": 0.86, "LC-ωPBE": 0.9, "r²SCAN": 0.88, "r²SCAN+rVV10": 0.78, "RPBE": 1.27}, "top": {"HSE06": 1.03, "HISS": 1.08, "LC-ωPBE": 1.12, "r²SCAN": 0.99, "r²SCAN+rVV10": 0.89, "RPBE": 1.32}, "end": {"HSE06": 0.54, "HISS": 0.54, "LC-ωPBE": 0.5, "r²SCAN": 0.55, "r²SCAN+rVV10": 0.44, "RPBE": 0.92}}, "eV over the neutral passivated site alone and a free H atom": {"start": {"HSE06": 0.77, "HISS": 0.75, "LC-ωPBE": 0.85, "r²SCAN": 0.56, "r²SCAN+rVV10": 0.49, "RPBE": 0.85}, "top": {"HSE06": 0.89, "HISS": 0.97, "LC-ωPBE": 1.07, "r²SCAN": 0.66, "r²SCAN+rVV10": 0.6, "RPBE": 0.9}, "end": {"HSE06": 0.4, "HISS": 0.43, "LC-ωPBE": 0.45, "r²SCAN": 0.22, "r²SCAN+rVV10": 0.15, "RPBE": 0.5}}, "reaction_energy_between_the_separated_parts_eV": {"HSE06": 0.14, "HISS": 0.1, "LC-ωPBE": 0.05, "r²SCAN": 0.33, "r²SCAN+rVV10": 0.29, "RPBE": 0.42}, "agreement_of_the_functionals": {"spread_of_the_barrier": "0.17 eV, or 142% of HSE06's barrier", "all_give_the_reaction_energy_one_sign": true}, "paths": {"HSE06": {"distance_along_it_angstrom": [0.0, 0.39, 0.87, 1.27, 1.62, 2.06, 2.44], "uncorrected_energy_eV": [0.0, 0.03, 0.08, 0.12, -0.12, -0.33, -0.37], "lengths_angstrom": {"C13–H281": [2.15, 1.97, 1.76, 1.44, 1.12, 1.09, 1.09], "H281–H282": [0.74, 0.75, 0.76, 0.84, 1.26, 1.68, 1.85]}}, "r²SCAN": {"distance_along_it_angstrom": [0.0, 0.39, 0.83, 1.27, 1.64, 1.97, 2.34], "uncorrected_energy_eV": [0.0, 0.02, 0.07, 0.11, -0.13, -0.28, -0.33], "lengths_angstrom": {"C13–H281": [2.14, 1.95, 1.75, 1.41, 1.12, 1.1, 1.09], "H281–H282": [0.74, 0.75, 0.76, 0.86, 1.32, 1.61, 1.85]}}}, "hydrogen's_vibrations_in_r²SCAN": {"moving_atoms_with_all_others_held": ["H281", "H282"], "harmonic_modes_per_cm": {"start": [363, 464, 614, 709, 819, 4310], "top": ["552i", 367, 718, 871, 1039, 2206], "end": [368, 565, 764, 877, 935, 2975], "H₂ in the gas": [4437]}, "zero_point_energy_to_add_eV": {"barrier": {"H": -0.129, "D": -0.091}, "top_over_H₂_in_the_gas": {"H": 0.05, "D": 0.03}, "reverse_barrier": {"H": -0.08, "D": -0.056}, "reaction_energy": {"H": -0.049, "D": -0.035}}}, "rates": {"about": "Estimates as (kT/h) exp(−barrier/kT), with any zero-point term above, and with no entropy or tunnelling. They are for atoms that already lie as at that end, so the supply of a reactant isn't in them. A barrier under 0.15 eV has none, nor has a path with no top between its ends, or an end that is held or that lies over a dip. The isotope ratio is from the harmonic partition functions of the modes above. An error of 0.1 eV is a factor of 18 at 125 °C, and of 6 at 400 °C.", "reverse at 125 °C": {"log10_per_second": {"HSE06": 7.7, "HISS": 7.1, "LC-ωPBE": 6.1, "r²SCAN": 8.4, "r²SCAN+rVV10": 8.2, "RPBE": 8.7}, "spread_in_decades": 2.6, "rate_over_that_with_D_for_every_moving_H": 2.2}, "reverse at 400 °C": {"log10_per_second": {"HSE06": 10.1, "HISS": 9.7, "LC-ωPBE": 9.1, "r²SCAN": 10.5, "r²SCAN+rVV10": 10.4, "RPBE": 10.7}, "spread_in_decades": 1.6, "rate_over_that_with_D_for_every_moving_H": 1.8}}, "electrons_in_HSE06": {"gap of 4H-SiC, eV": 3.13, "start": {"iao_charges": {"H281": 0.02, "H282": 0.02, "C13": -0.84}, "hirshfeld_spins": {"C13": 0.57}, "localised orbitals over the valence edge of 4H-SiC": [{"eV": 2.14, "spin": "down", "filling": 0.0, "largest_shares": {"C13": 0.5}}]}, "top": {"iao_charges": {"H281": 0.09, "H282": -0.02, "C13": -0.9}, "hirshfeld_spins": {"C13": 0.4, "H282": 0.19}, "localised orbitals over the valence edge of 4H-SiC": [{"eV": 0.02, "spin": "up", "filling": 1.0, "largest_shares": {"C13": 0.29, "H282": 0.18, "H281": 0.07, "C41": 0.05}}, {"eV": 2.35, "spin": "down", "filling": 0.0, "largest_shares": {"C13": 0.33, "H282": 0.22, "H281": 0.09}}]}, "end": {"iao_charges": {"H281": 0.2, "H282": 0.03, "C13": -0.99}, "hirshfeld_spins": {"H282": 0.49, "Si193": 0.09}, "localised orbitals over the valence edge of 4H-SiC": [{"eV": 2.44, "spin": "down", "filling": 0.0, "largest_shares": {"H282": 0.53}}]}}, "ends_in_HSE06": {"start": [{"atom": "H281", "bonds_angstrom": {"H282": 0.745}}, {"atom": "H282", "bonds_angstrom": {"H281": 0.745}}, {"atom": "C13", "bonds_angstrom": {"Si27": 1.833, "Si26": 1.844, "Si29": 1.849}, "bond_angles_degrees": [114.4, 115.9, 116.1]}], "end": [{"atom": "H281", "bonds_angstrom": {"C13": 1.092}}, {"atom": "H282", "bonds_angstrom": {}}, {"atom": "C13", "bonds_angstrom": {"H281": 1.092, "Si27": 1.851, "Si26": 1.866, "Si29": 1.872}, "bond_angles_degrees": [105.6, 105.9, 110.1, 111.2, 111.6, 112.1]}]}, "near_atoms_in_HSE06_angstrom": {"start": {"H282": [0.74, -0.43, -0.19], "H281": [0.18, -0.14, 0.21], "O232": [0.58, 1.65, -1.38], "C13": [-0.78, -0.57, 2.08], "O254": [-0.51, -2.1, -0.89], "Si193": [1.73, 1.62, -0.22], "O257": [-1.99, 0.23, -1.3], "Si197": [-1.16, -1.04, -1.96], "Si29": [0.97, -0.06, 2.43], "H187": [2.27, -1.33, 0.8], "C15": [1.39, 1.64, 1.67], "O266": [-1.58, 2.33, 0.35], "O270": [2.79, 0.42, -0.59], "O251": [-0.01, -0.36, -2.88], "C3": [2.24, -1.31, 1.89], "Si27": [-2.07, 0.65, 2.5], "Si26": [-1.21, -2.31, 2.5], "C10": [0.05, -3.48, 1.76], "H185": [-3.83, 0.15, 0.86], "C44": [0.94, -0.06, 4.35], "C42": [-2.06, 0.67, 4.39], "Si58": [-0.77, -0.57, 4.98], "C41": [-1.21, -2.31, 4.39]}, "top, those over 0.1 Å from the start": {"H282": [0.0, 0.0, 0.0], "H281": [-0.42, -0.29, 0.67]}, "end, those over 0.1 Å from the start": {"H282": [0.71, -0.16, 0.05], "H281": [-0.9, -0.59, 0.85], "C13": [-0.81, -0.57, 1.94], "O254": [-0.42, -1.98, -0.83]}}, "other_routes_in_r²SCAN": ["Its top lies 0.15 eV over the given one's."], "run_times": ["r²SCAN relaxation in our DFT code (280 atoms): 35 s on 16 vCPUs (AMD EPYC).", "r²SCAN single point with a search for lower states in our DFT code, 5 runs (279 to 281 atoms): 129 to 386 s each on 16 vCPUs (AMD EPYC, Intel Xeon).", "sketches of the reaction's routes from a model of springs: 2 s on 2 vCPUs (AMD EPYC).", "searches for saddles and their ends with a learned potential, and not DFT (281 atoms): 58 s on one shared H100.", "r²SCAN single point in our DFT code, 3 runs (281 atoms): 54 to 84 s each on 16 vCPUs (AMD EPYC, Intel Xeon).", "r²SCAN relaxation of a reaction's end in our DFT code, 7 runs (279 to 281 atoms): 86 to 520 s each on 16 vCPUs (AMD EPYC, Intel Xeon).", "r²SCAN elastic band in our DFT code, 2 runs (281 atoms): 1,207 to 4,261 s each on 16 vCPUs (AMD EPYC, Intel Xeon Platinum 8375C).", "HSE06 relaxation in our DFT code (280 atoms): 266 s on 16 vCPUs (AMD EPYC).", "HSE06 single point with a search for lower states in our DFT code (280 atoms): 32 s on one H200.", "HSE06 relaxation of a reaction's end in our DFT code (281 atoms): 1,316 s on 16 vCPUs (AMD EPYC 9755).", "HSE06 relaxation of a reaction's end in our DFT code, 2 runs (279 to 281 atoms): 18 to 21 s each on one H100.", "HSE06 elastic band in our DFT code (281 atoms): 192 s on one H100.", "HSE06 single point with a search for lower states in our DFT code, 4 runs (279 to 281 atoms): 33 to 42 s each on one H100.", "HISS single point with a search for lower states in our DFT code, 4 runs (279 to 281 atoms): 58 to 86 s each on one H100.", "HISS single point with a search for lower states in our DFT code (280 atoms): 51 s on one H200.", "RPBE single point with a search for lower states in our DFT code, 5 runs (279 to 281 atoms): 58 to 376 s each on 16 vCPUs (AMD EPYC, Intel Xeon).", "r²SCAN+rVV10 single point with a search for lower states in our DFT code, 5 runs (279 to 281 atoms): 80 to 345 s each on 16 vCPUs (AMD EPYC, Intel Xeon).", "LC-ωPBE single point with a search for lower states in our DFT code, 4 runs (279 to 281 atoms): 68 to 92 s each on one H100.", "LC-ωPBE single point with a search for lower states in our DFT code (280 atoms): 71 s on one H200.", "r²SCAN displacements of hydrogen in our DFT code, 3 runs (281 atoms): 944 to 1,263 s each on 16 vCPUs (Intel Xeon)."]}